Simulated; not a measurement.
{"formula": "MoCr2Si6", "space_group": "C222", "property": "Seebeck coefficient against doping and temperature", "of": {"carriers": "electrons"}, "method": {"name": "Boltzmann equation at a constant relaxation time, on r²SCAN's bands with spin–orbit coupling", "program": "The DFT code and BoltzTraP2 26.3.1", "known_error": "In our tests on 18 doped crystals with gaps under 1 eV in r²SCAN, it missed 76 measured coefficients by 24 μV/K in the median, and nine in ten by under 100."}, "notes": ["BoltzTraP2 interpolated the bands from 346 k-points that symmetry leaves distinct, and misses further points near the edges by about 1 meV.", "In an intermetallic compound of a transition metal, HSE06 can make the gap far too wide.", "Each mass is that of one parabolic band with as many electrons and the same conductivity or Seebeck coefficient. Those are of the electrons alone, and count the undoped crystal's own among them.", "The values without an axis are for grains of all orientations side by side.", "While one sign of carrier conducts, the coefficient depends on how the relaxation time changes with energy, and not on its length. The second set of values has scattering in proportion to the density of states, which in doped crystals missed measurements by more, nearly always falling short, and sometimes had the wrong sign.", "Doping only moves the Fermi level in the static crystal's bands, which is crude at 10²¹ per cm³. Phonon drag and polarons are left out, and whether the crystal can be so doped or so heated isn't calculated.", "The remaining notes are on the crystal's structure and ground state.", "r²SCAN puts the magnetic metals Cr, Fe and Co too low in energy beside many of their compounds, so one that has been made can seem unstable, most of all where that element is among its competing phases.", "In an intermetallic compound, boride, carbide or silicide of a transition metal, the gap in r²SCAN can be too wide as well as too narrow."], "caution": "Some of these results are doubtful; see the notes after them.", "values": {"net_doping_per_cm3": [1e+18, 1e+19, 1e+20, 1e+21], "seebeck_coefficient_microvolt_per_K": {"300 K": [-550, -354, -175, -60], "600 K": [-56, -389, -279, -128], "900 K": [75, 15, -274, -189]}, "seebeck_coefficient_with_scattering_by_density_of_states_microvolt_per_K": {"300 K": [-471, -277, -109, 12], "600 K": [-5, -300, -192, -29], "900 K": [79, 37, -178, -81]}, "seebeck_coefficient_by_axis_microvolt_per_K": {"a": {"300 K": [-554, -358, -180, -74], "600 K": [-205, -431, -293, -142], "900 K": [-99, -154, -325, -198]}, "b": {"300 K": [-549, -353, -174, -54], "600 K": [-165, -407, -272, -116], "900 K": [-34, -91, -294, -179]}, "c": {"300 K": [-545, -349, -166, -29], "600 K": [240, -259, -256, -107], "900 K": [314, 280, -116, -184]}}, "conductivity_over_relaxation_time_1e18_per_ohm_m_s": {"300 K": [0.034, 0.34, 3.2, 21], "600 K": [0.14, 0.27, 2.3, 16], "900 K": [1.0, 1.0, 1.8, 12]}, "conductivity_over_relaxation_time_by_axis_1e18_per_ohm_m_s": {"a": {"300 K": [0.044, 0.44, 4.1, 31], "600 K": [0.16, 0.36, 3.2, 24], "900 K": [1.1, 1.1, 2.5, 19]}, "b": {"300 K": [0.039, 0.38, 3.6, 23], "600 K": [0.13, 0.29, 2.5, 17], "900 K": [0.86, 0.88, 1.8, 12]}, "c": {"300 K": [0.02, 0.2, 1.9, 9.4], "600 K": [0.13, 0.16, 1.2, 7.1], "900 K": [1.2, 1.1, 1.0, 5.5]}}, "undoped_seebeck_coefficient_microvolt_per_K": {"300 K": -27, "600 K": 36, "900 K": 82}, "undoped_seebeck_coefficient_with_scattering_by_density_of_states_microvolt_per_K": {"300 K": 50, "600 K": 69, "900 K": 83}, "undoped_seebeck_coefficient_by_axis_microvolt_per_K": {"a": {"300 K": -182, "600 K": -121, "900 K": -92}, "b": {"300 K": -185, "600 K": -80, "900 K": -27}, "c": {"300 K": 320, "600 K": 312, "900 K": 318}}, "undoped_conductivity_over_relaxation_time_1e18_per_ohm_m_s": {"300 K": 0.00074, "600 K": 0.14, "900 K": 1.0}, "undoped_conductivity_over_relaxation_time_by_axis_1e18_per_ohm_m_s": {"a": {"300 K": 0.00082, "600 K": 0.15, "900 K": 1.1}, "b": {"300 K": 0.00072, "600 K": 0.12, "900 K": 0.86}, "c": {"300 K": 0.00069, "600 K": 0.14, "900 K": 1.2}}, "undoped_carriers_of_each_sign_per_cm3": {"300 K": 1.1e+16, "600 K": 2.6e+18, "900 K": 2.7e+19}, "fermi_level_above_the_conduction_band_bottom_eV": {"300 K": [-0.1, -0.04, 0.04, 0.17], "600 K": [-0.21, -0.15, -0.03, 0.13], "900 K": [-0.23, -0.22, -0.12, 0.07]}, "conductivity_mass_in_electron_masses": {"300 K": [0.82, 0.83, 0.88, 1.3], "600 K": [1.2, 1.2, 1.2, 1.7], "900 K": [1.8, 1.8, 1.9, 2.3]}, "seebeck_mass_in_electron_masses": {"300 K": [1.6, 1.6, 1.7, 2.0], "600 K": [2.0, 2.0, 2.0, 2.4], "900 K": [2.6, 2.6, 2.6, 2.9]}, "highest_power_factor_over_relaxation_time_1e10_W_per_m_K2_s": {"300 K": 10, "600 K": 27, "900 K": 43}, "doping_at_that_power_factor_per_cm3": {"300 K": 2e+20, "600 K": 7e+20, "900 K": 1e+21}, "seebeck_coefficient_at_that_power_factor_microvolt_per_K": {"300 K": -131, "600 K": -145, "900 K": -189}, "gap_of_these_bands_eV": 0.43}, "structure": {"cell": {"a": 4.468, "b": 7.693, "c": 6.399}, "sites": [["Mo", "2a", 0, 0, 0], ["Cr", "4k", 0.25, 0.25, 0.6649], ["Si", "4g", 0, 0.3335, 0], ["Si", "8l", 0.2442, 0.4154, 0.3392]], "relaxed_in": "r²SCAN", "starting_structure": "a calculated one from the Alexandria database"}, "ground_state": {"method": "r²SCAN", "program": "dft", "energy_above_hull_meV_per_atom": 48, "magnetic_order": "none"}, "notes_on_the_results": {"notes": ["The undoped crystal's own electrons and holes change the coefficient by 10 μV/K or more up to 10¹⁹ per cm³ at 600 K and up to 10²⁰ at 900 K, and the second set's often at heavier doping and lower temperature too. Those values, of which some even have their sign reversed, hang on the gap, and on giving electrons and holes the same relaxation time. HSE06 gives these bands a gap of 1.10 eV.", "The bands have a gap of 0.43 eV, against a gap of 0.43 eV without spin–orbit coupling.", "Within 0.3 eV of their bottom, the conduction bands have minima at the zone-boundary point k = (0.5, 0.5, 0) (2 valleys), at the zone-boundary point k = (0, 1, 0) (one valley, 0.03 eV higher) and at a point near k = (0.62, 0, 0) (2 valleys, 0.27 eV higher). Here k is in the reciprocal axes of the conventional cell. Valleys with a barrier of under 15 meV between them count as one.", "The undoped values hang on the gap, and the coefficient above all on the assumption that electrons and holes have the same relaxation time. At 300 K the two sets disagree even in its sign, so the bands alone don't settle it. At 300 K they hold only for a perfect crystal, since a real one's defects can outnumber so few carriers.", "The highest power factor is sought among the dopings of 10¹⁷ to 10²¹ per cm³ that give the coefficient the carriers' own sign, and leave the Fermi level within 0.5 eV of the gap. At 900 K it is still rising at one of those limits."]}, "run_times": {"this_property": ["r²SCAN+SOC single point with band energies, 3 runs (9 atoms, 180 k-points): from 19 s (bands at 41 k-points) to 55 s (bands at 267 k-points) on 16 vCPUs (Intel Xeon), summing to 1.7 min.", "BoltzTraP2, band interpolation and Boltzmann transport (9 atoms, 18 bands, 346 irreducible k-points): 13 s on 4 vCPUs (AMD EPYC).", "BoltzTraP2, band interpolation and search for valleys (9 atoms, 18 bands, 346 irreducible k-points): 6 s on 4 vCPUs (AMD EPYC).", "Together these used 28 vCPU-minutes."]}}